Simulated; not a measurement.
{"formula": "MgTiO3", "space_group": "R3c", "property": "doping limits", "method": {"name": "r²SCAN supercells of the charged native defects, at one k-point, corrected for their size, and set against HSE06's band edges", "program": "VASP 6.6.1, with our DFT code for the band edges and the permittivity, and pydefect 0.10.1 for the correction", "known_error": "Where two crystals' limits differed by 0.75 eV or more, the one with the lower value had reached the higher measured carrier density in 26 of 26 p-type pairs, mostly against three oxides, and 36 of 47 n-type ones, and in wide gaps the limits can be too hopeful by 0.7 eV or more."}, "notes": ["The limits are from vacancies of Mg, Ti and O; interstitial Mg, Ti and O; the antisites O on Mg, O on Ti, Mg on O, Ti on O, Ti on Mg and Mg on Ti. Net charges are in brackets, with any spin. With its electrons paired, each is taken at its usual charges, or, if it has none, at growing charges of both signs, up to one that is too great for it, and beyond 4 only as far as its ions' full charges lead. Unpaired electrons are tried where one of those states has a level for them. A listed state needn't be the defect's stable one anywhere in the gap, and at a high charge may include carriers that the host traps beside it. The supercell has 80 atoms, and its images lie 10.1 Å apart. There, at one mean-value k-point, away from Γ, VASP relaxed 71 defect structures with PBEsol, and then, with r²SCAN, each defect's best at each charge that it held. A relaxation stops, often at its first step in the second functional, once it is predicted to gain under 4 meV more in the first or 8 meV in the second, and that gain is counted. One that runs out of steps may have up to 50 meV left. The size correction (after Kumagai and Oba) uses a static permittivity of 17 to 24 by axis.", "A limit is the Fermi level at which the first of these native defects costs nothing, and says nothing of whether a dopant dissolves or is shallow.", "The remaining notes are on the crystal's structure and ground state.", "In a wide-gap oxide of Ti, V, Nb, Ta, Mo or W, the gap in r²SCAN is typically 0 to 15% below the measured edge of absorption, by our tests."], "caution": "Some of these results are doubtful; see the notes after them.", "structure": {"cell": {"a": 5.069, "c": 13.74}, "sites": [["Mg", "6a", 0, 0, 0], ["Ti", "6a", 0, 0, 0.2141], ["O", "18b", 0.0426, 0.3465, 0.2735]], "relaxed_in": "r²SCAN", "starting_structure": "a calculated one from the Materials Cloud three-dimensional crystals database, as copied in the data set Massive Atomic Diversity"}, "values": {"host_band_gap_eV": 5.11, "p_type_limit_above_valence_band_eV": 2.26, "n_type_limit_below_conduction_band_eV": 0.56, "growth_for_these_limits": "the best for each doping"}, "ground_state": {"method": "r²SCAN", "program": "our DFT code", "energy_above_hull_meV_per_atom": 21, "magnetic_order": "none"}, "notes_on_the_results": {"notes": ["Aligned by the mean electrostatic potential, HSE06's valence-band top lies 0.71 eV below r²SCAN's, and its conduction-band bottom 0.54 eV above r²SCAN's, whose gap is 3.86 eV with the supercell's settings. HSE06 can make a gap this wide too narrow, and both limits too hopeful. In our tests the limits were up to 0.7 eV too hopeful in main-group oxides and nitrides, and the gaps fell shortest in salts, while those of titanates and a tantalate were about right. The chemical potentials are bounded by the crystal's competing phases, calculated in our DFT code with r²SCAN at 0 K, and by O₂ at 1000 K and 1 bar, with free energies from CODATA and the NIST-JANAF tables. Any lower form of its own formula is ignored. These energies put the crystal 1 meV per atom above its competing phases of other formulas, which is within the functional's error, so it is taken as level with them, which narrows the chemical potentials' range or fixes them.", "p-type limit: 2.26 eV, counted from the valence-band top into the gap. With the Fermi level there, Ti on Mg (2+) costs nothing. This is with chemical potentials, counted from the elements at 0 K, of −4.91 eV for Mg, −7.89 eV for Ti and −1.10 eV for O, in equilibrium with O₂ gas at 1000 K and 1 bar, solid MgTi₂O₅ from the Materials Project and solid Mg₂TiO₄ from the Materials Project.", "In that growth, with the Fermi level at the valence-band top, the formation energies, in the order in which the donors would pin it, are −4.52 eV for Ti on Mg (2+), −6.32 eV for interstitial Ti (4+), −2.77 eV for interstitial Mg (2+), −2.41 eV for the O vacancy (2+), −3.36 eV for interstitial Ti (3+, spin 1/2), −6.70 eV for Ti on O (6+), −4.23 eV for Mg on O (4+), −4.08 eV for Ti on O (5+, spin 1/2), −0.68 eV for Ti on Mg (+, spin 1/2), −1.02 eV for Mg on O (3+, spin 1/2), −1.30 eV for Ti on O (4+, spin 1), 2.82 eV for O on Ti (5+, spin 1/2), 1.96 eV for Ti on O (3+, spin 1/2), 2.68 eV for O on Mg (3+, spin 3/2), 3.63 eV for O on Ti (4+), 2.73 eV for Mg on O (2+), 4.71 eV for O on Ti (3+, spin 1/2), 3.40 eV for O on Mg (2+, spin 1), 1.88 eV for interstitial Mg (+, spin 1/2), 5.22 eV for O on Ti (2+, spin 1), 5.51 eV for Ti on O (2+), 4.25 eV for O on Mg (+, spin 1/2) and 6.31 eV for O on Ti (+, spin 1/2). Ti on Mg (2+) has 6 O at 1.92 to 2.06 Å, where Mg had 6 O at 2.05 to 2.14 Å.", "n-type limit: 0.56 eV, counted from the conduction-band bottom into the gap. With the Fermi level there, Mg on Ti (2−) costs nothing. This is with chemical potentials, counted from the elements at 0 K, of −1.86 eV for Mg, −1.80 eV for Ti and −4.15 eV for O, in equilibrium with solid MgTi₂O₅ from the Materials Project, solid Mg₂TiO₄ from the Materials Project and solid Mg₁₁Ti₂₅O₆₀ from the Materials Project.", "In that growth, with the Fermi level at the conduction-band bottom, the formation energies, in the order in which the acceptors would pin it, are −1.12 eV for Mg on Ti (2−), −0.23 eV for the Mg vacancy (2−), 0.21 eV for the Ti vacancy (4−), 2.43 eV for O on Mg (4−), 3.27 eV for the Ti vacancy (3−, spin 1/2), 2.21 eV for interstitial O (2−), 4.37 eV for O on Mg (3−, spin 1/2), 5.84 eV for O on Ti (4−), 8.22 eV for O on Ti (3−, spin 1/2), 2.79 eV for Mg on Ti (−, spin 1/2), 5.99 eV for O on Mg (2−), 4.55 eV for the Mg vacancy (−, spin 1/2), 4.57 eV for interstitial O (−, spin 1/2), 10.48 eV for O on Ti (2−), 9.11 eV for O on Mg (−, spin 1/2) and 13.30 eV for O on Ti (−, spin 1/2). Mg on Ti (2−) has 6 O at 2.00 to 2.19 Å, where Ti had 6 O at 1.85 to 2.14 Å.", "O on Mg (4+) is left out, since it doesn't hold that charge here, and takes electrons from the valence band or from distant atoms. O on Ti (6−), O on Ti (5−), Mg on O (2−), Mg on O (−), Ti on O (2−) and Ti on O (−) are left out, since each doesn't hold that charge here, and gives electrons to the conduction band or to distant atoms. Whether a defect holds a charge was tested only in PBEsol or r²SCAN, so a state that is left out might be held with the Fermi level between r²SCAN's band edge and HSE06's. A hole or an electron in a wide orbital that is made of a band's own states is taken to move with that band's edge from r²SCAN to HSE06. The formation energies above include that change, which is 0.54 eV for interstitial Mg (+, spin 1/2) and 0.71 eV for the Mg vacancy (−, spin 1/2).", "The remaining notes are on the crystal's structure and ground state.", "The crystal lies 21 meV per atom above another structure of this formula, a measured one (COD 9003758) in space group R-3."]}, "run_times": {"this_property": ["Our DFT code, r²SCAN single point (10 atoms, 108 k-points): 6 s on 4 vCPUs (AMD EPYC).", "Our DFT code, HSE06 single point with band energies (10 atoms, 4×4×4 k-mesh, bands at 4 k-points): 18 s on 16 vCPUs (AMD EPYC).", "Our DFT code, r²SCAN single point with band energies (10 atoms, 6×6×6 k-mesh, bands at 4 k-points): 10 s on 4 vCPUs (AMD EPYC).", "Our DFT code, r²SCAN DFPT Γ-point phonons, permittivity and Born charges with their ground state (10 atoms, 108 k-points, further k-points of its own for the field's response): 14 s on 16 vCPUs (AMD EPYC).", "pydefect, finite-size charge corrections, 115 runs: 1 to 4 s each on 4 vCPUs, summing to 5.1 min.", "Its runs, timed or not, include those on the perfect crystal, and any on an element, but not those behind its hull of competing phases."]}}